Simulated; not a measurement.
{"formula": "Sr2NiV11O22", "space_group": "Pm", "property": "Bader charges", "method": {"name": "r²SCAN+U (U = 2.4 eV on Ni and 1 eV on V), with Bader's analysis of the density", "program": "our DFT code", "known_error": "In our tests on over 100 crystals, our DFT code's and VASP's mean charges of an element differed by 0.01 e in the median, and by about 0.3 e at most, in perchlorates, where our DFT code's match a calculation with all the electrons."}, "notes": ["Sites are numbered by element in the order of the structure's list, and are given only where an element's atoms differ by 0.05 e or more.", "A Bader charge is not an oxidation state: in a salt it's usually smaller, and in an alloy it also counts how the atoms share the space.", "Our own script averages the atoms' charges, and gives any maximum of the density on a bond between two like atoms of a non-metal or metalloid to those atoms.", "The remaining notes are on the crystal's structure and ground state.", "In our tests on oxides, the gap in r²SCAN with a U missed measured ones by 0.5 eV on average, and was about as often too wide as too narrow.", "r²SCAN+U can choose the wrong magnetic order, or give one to a crystal that really has none.", "With a U, an order of the d orbitals can distort a crystal far more than it really does."], "caution": "The crystal's structure or ground state is in some doubt; see the notes after the results.", "structure": {"cell": {"a": 5.72, "b": 13.089, "c": 5.831, "beta": 119.18}, "sites": [["Sr", "1a", 0, 0, 0], ["Sr", "1b", 0.3117, 0.5, 0.6492], ["Ni", "1a", 0.3214, 0, 0.6603], ["V", "1b", 0.9793, 0.5, 0.9794], ["V", "2c", 0.148, 0.2513, 0.3162], ["V", "2c", 0.1509, 0.2494, 0.8178], ["V", "2c", 0.6458, 0.2514, 0.8145], ["V", "2c", 0.6492, 0.3946, 0.3217], ["V", "2c", 0.6554, 0.1002, 0.3152], ["O", "1a", 0.4943, 0, 0.4439], ["O", "1a", 0.5053, 0, 0.0309], ["O", "1a", 0.9401, 0, 0.4491], ["O", "1b", 0.3485, 0.5, 0.1705], ["O", "1b", 0.8058, 0.5, 0.1704], ["O", "1b", 0.8106, 0.5, 0.6359], ["O", "2c", 0.3045, 0.1705, 0.1429], ["O", "2c", 0.3075, 0.1658, 0.6562], ["O", "2c", 0.4639, 0.3328, 0.9627], ["O", "2c", 0.4722, 0.3337, 0.493], ["O", "2c", 0.8054, 0.1696, 0.1433], ["O", "2c", 0.822, 0.1671, 0.6652], ["O", "2c", 0.9841, 0.3417, 0.9777], ["O", "2c", 0.9935, 0.3315, 0.4941]], "relaxed_in": "r²SCAN+U (U = 2.4 eV on Ni and 1 eV on V)", "starting_structure": "a calculated one from the Materials Project"}, "values": {"mean_charges_e": {"Sr": 1.66, "Ni": 1.33, "V": 2.06, "O": -1.24}, "charges_of_unlike_sites_e": {"V1": 2.12, "V2": 1.95, "V3": 2.14, "V4": 1.99, "V5": 2.0, "V6": 2.21, "O1": -1.23, "O2": -1.21, "O3": -1.2, "O4": -1.25, "O5": -1.25, "O6": -1.19, "O7": -1.25, "O8": -1.23, "O9": -1.24, "O10": -1.27, "O11": -1.24, "O12": -1.25, "O13": -1.28, "O14": -1.26}, "mean_basin_volumes_Å3": {"Sr": 16.3, "Ni": 9.8, "V": 7.4, "O": 11.7}}, "ground_state": {"method": "r²SCAN+U", "program": "our DFT code", "energy_above_hull_meV_per_atom": 29, "magnetic_order": "ferrimagnetic"}, "notes_on_the_results": {"notes": ["The remaining notes are on the crystal's structure and ground state.", "The crystal's relaxation began in space group Amm2 with 36 atoms in the primitive cell, and didn't keep that symmetry.", "The lowest calculated mixture of competing phases rests on the fitted energy of Ni, with which that metal's compounds are usually off by 0.1 eV for each of its atoms, and seldom by over 0.3. Alloys and other metal-rich compounds of Ni are left out in r²SCAN+U, and one of them might lower the mixture."]}, "run_times": {"this_property": ["Our DFT code, r²SCAN+U single point with Bader charges (36 atoms, 160 k-points, spin-polarised): 7.0 min on 16 vCPUs (AMD EPYC)."]}}